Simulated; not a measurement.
{"formula": "YTe3", "space_group": "Cmcm", "property": "shifts of the vibrations at Γ with pressure", "method": {"name": "harmonic modes at Γ, from force constants by displacements in r²SCAN+rVV10, in cells with 2% less and more volume, with the shape and atoms relaxed", "program": "The DFT code, with our own scripts for the modes and their slopes", "known_error": "In our only test on a metal, Sb, the slope was nearly twice the measured one, while in 14 insulators without moments, half of 62 measured slopes, all under 10 cm⁻¹ per GPa, were met within 0.4."}, "notes": ["A Grüneisen parameter is −d ln ν/d ln V, and a slope is that times the frequency over the bulk modulus, both at zero pressure and 0 K.", "Under 50 cm⁻¹ neither a Grüneisen parameter nor a slope counts as a value, since a small error in the forces can change them much.", "In our tests, two codes' Grüneisen parameters differed by up to 0.15 for lines above 170 cm⁻¹, and mostly by up to 0.4 for those from 90 to 150, and none under 90 was compared. For a line near 90 cm⁻¹ that pressure softens fast, they were −5.9 and −4.4.", "In our tests on 20 non-magnetic metals in r²SCAN, 1.5 times the k-points along each axis changed the highest line's Grüneisen parameter by 3% or less in 18, and by 10 and 14% in the other two.", "The k-points can move a metal's low modes far: in our tests a denser mesh raised one by half in one metal, and made a large imaginary one real in another.", "The values leave out spin–orbit coupling."], "caution": "Some of these results are doubtful; see the notes after them.", "structure": {"cell": {"a": 4.271, "b": 25.746, "c": 4.363}, "sites": [["Y", "4c", 0, 0.1702, 0.25], ["Te", "4c", 0, 0.2942, 0.25], ["Te", "4c", 0, 0.5726, 0.25], ["Te", "4c", 0, 0.9272, 0.25]], "relaxed_in": "r²SCAN+rVV10", "starting_structure": "a calculated one from the Materials Project"}, "values": {"highest_mode_slope_cm-1_per_GPa": 5.3, "highest_mode_gruneisen_parameter": 1.3, "least_gruneisen_parameter_of_modes_from_50_cm-1": 0.7, "modes": [{"frequency_cm-1": 33, "symmetry": "B3g", "allowed_in": "Raman", "gruneisen_parameter": null, "slope_cm-1_per_GPa": null, "kinetic_energy_and_motion": "Te 94%"}, {"frequency_cm-1": 34, "symmetry": "B1g", "allowed_in": "Raman", "gruneisen_parameter": null, "slope_cm-1_per_GPa": null, "kinetic_energy_and_motion": "Te 93%"}, {"frequency_cm-1": 48, "symmetry": "B1u", "allowed_in": "infrared", "gruneisen_parameter": null, "slope_cm-1_per_GPa": null, "kinetic_energy_and_motion": "Te 82%, Y 18%"}, {"frequency_cm-1": 52, "symmetry": "B3u", "allowed_in": "infrared", "gruneisen_parameter": 1.6, "slope_cm-1_per_GPa": 2.0, "kinetic_energy_and_motion": "Te 84%, Y 16%"}, {"frequency_cm-1": 66, "symmetry": "Ag", "allowed_in": "Raman", "gruneisen_parameter": 3.6, "slope_cm-1_per_GPa": 5.9, "kinetic_energy_and_motion": "Te 90%"}, {"frequency_cm-1": 71, "symmetry": "B3g", "allowed_in": "Raman", "gruneisen_parameter": 1.0, "slope_cm-1_per_GPa": 1.7, "kinetic_energy_and_motion": "Te 50%, Y 50%"}, {"frequency_cm-1": 74, "symmetry": "B1g", "allowed_in": "Raman", "gruneisen_parameter": 1.0, "slope_cm-1_per_GPa": 1.9, "kinetic_energy_and_motion": "Te 56%, Y 44%"}, {"frequency_cm-1": 83, "symmetry": "Ag", "allowed_in": "Raman", "gruneisen_parameter": 1.5, "slope_cm-1_per_GPa": 3.1, "kinetic_energy_and_motion": "Te 100%"}, {"frequency_cm-1": 84, "symmetry": "B2u", "allowed_in": "infrared", "gruneisen_parameter": 1.4, "slope_cm-1_per_GPa": 3.0, "kinetic_energy_and_motion": "Te 100%"}, {"frequency_cm-1": 99, "symmetry": "B2u", "allowed_in": "infrared", "gruneisen_parameter": 1.1, "slope_cm-1_per_GPa": 2.7, "kinetic_energy_and_motion": "Te 90%"}, {"frequency_cm-1": 121, "symmetry": "Ag", "allowed_in": "Raman", "gruneisen_parameter": 0.7, "slope_cm-1_per_GPa": 2.1, "kinetic_energy_and_motion": "Te 99%"}, {"frequency_cm-1": 132, "symmetry": "B1u", "allowed_in": "infrared", "gruneisen_parameter": 1.5, "slope_cm-1_per_GPa": 4.8, "kinetic_energy_and_motion": "Y 63%, Te 37%; stretches Y–Te"}, {"frequency_cm-1": 133, "symmetry": "B3u", "allowed_in": "infrared", "gruneisen_parameter": 1.4, "slope_cm-1_per_GPa": 4.7, "kinetic_energy_and_motion": "Y 61%, Te 39%; stretches Y–Te"}, {"frequency_cm-1": 136, "symmetry": "B1g", "allowed_in": "Raman", "gruneisen_parameter": 1.3, "slope_cm-1_per_GPa": 4.4, "kinetic_energy_and_motion": "Te 56%, Y 44%; stretches Y–Te"}, {"frequency_cm-1": 137, "symmetry": "B3g", "allowed_in": "Raman", "gruneisen_parameter": 1.4, "slope_cm-1_per_GPa": 4.7, "kinetic_energy_and_motion": "Te 57%, Y 43%; stretches Y–Te"}, {"frequency_cm-1": 152, "symmetry": "Ag", "allowed_in": "Raman", "gruneisen_parameter": 1.3, "slope_cm-1_per_GPa": 4.9, "kinetic_energy_and_motion": "Y 89%; stretches Y–Te"}, {"frequency_cm-1": 153, "symmetry": "B3u", "allowed_in": "infrared", "gruneisen_parameter": 1.3, "slope_cm-1_per_GPa": 5.0, "kinetic_energy_and_motion": "Te 96%; stretches Te–Te"}, {"frequency_cm-1": 153, "symmetry": "B1g", "allowed_in": "Raman", "gruneisen_parameter": 1.3, "slope_cm-1_per_GPa": 4.8, "kinetic_energy_and_motion": "Te 95%; stretches Te–Te"}, {"frequency_cm-1": 156, "symmetry": "B2u", "allowed_in": "infrared", "gruneisen_parameter": 1.3, "slope_cm-1_per_GPa": 5.0, "kinetic_energy_and_motion": "Y 71%, Te 29%; stretches Y–Te"}, {"frequency_cm-1": 162, "symmetry": "B1u", "allowed_in": "infrared", "gruneisen_parameter": 1.2, "slope_cm-1_per_GPa": 4.9, "kinetic_energy_and_motion": "Te 99%; stretches Te–Te"}, {"frequency_cm-1": 162, "symmetry": "B3g", "allowed_in": "Raman", "gruneisen_parameter": 1.3, "slope_cm-1_per_GPa": 5.3, "kinetic_energy_and_motion": "Te 99%; stretches Te–Te"}], "bulk_modulus_GPa": 41, "percent_change_of_axes_for_1_percent_of_volume": {"a": 0.23, "b": 0.61, "c": 0.15}}, "ground_state": {"method": "r²SCAN+rVV10", "program": "dft", "energy_above_hull_meV_per_atom": 0, "magnetic_order": "none"}, "notes_on_the_results": {"notes": ["If it's really a metal, free electrons largely hide the infrared lines.", "A separate calculation of its harmonic spectrum, by frozen waves, found no imaginary mode at its own wavevectors."]}, "run_times": {"this_property": ["r²SCAN+rVV10 relaxation in a fixed cell, 8 runs (8 atoms, 480 k-points): from 6 s (1 step) to 33 s (4 steps) on 16 vCPUs, summing to 2.5 min.", "r²SCAN+rVV10 finite-difference Γ-point phonons with their ground state, 3 runs (8 atoms, 480 k-points): 6.4 to 8.0 min each on 16 vCPUs (Intel Xeon), summing to 21 min.", "Together these used 6.4 vCPU-hours."]}}